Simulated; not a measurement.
{"formula": "Ti2AuZn3", "space_group": "Fmmm", "property": "electric field gradients and quadrupole couplings", "method": {"name": "r²SCAN", "program": "dft", "known_error": "These runs use the DFT code's usual PAW data, as the ground state did."}, "notes": ["The gradients are for atoms at rest. Vzz is the tensor's principal value of largest size. A coupling is the size of eQVzz/h, for the isotope's tabulated quadrupole moment Q (Stone, IAEA, INDC(NDS)-0833, 2021). A site's number counts its element's sites in the structure's order.", "Spin–orbit coupling is left out, which can move the gradients at and beside Au. In our tests it moved some heavy elements' by next to nothing, and Bi's in Bi₂Se₃ by over half.", "The gradients are those of the magnetic state, whose order, uneven filling of the orbitals or slight distortion can give a site a gradient or an asymmetry that the structure's symmetry forbids. Where it makes a site's atoms differ, the largest is given. An NQR line leaves out the hyperfine field of that order, which would split it.", "The remaining notes are on the crystal's structure and ground state.", "r²SCAN can give a metal moments that are too large, or that the real one lacks, and can choose the wrong order."], "caution": "The crystal's structure or ground state is in some doubt; see the notes after the results.", "structure": {"cell": {"a": 5.75, "b": 8.637, "c": 14.991}, "sites": [["Ti", "8f", 0.25, 0.25, 0.25], ["Ti", "8g", 0.2462, 0, 0], ["Au", "8i", 0, 0, 0.1666], ["Zn", "8i", 0, 0, 0.3369], ["Zn", "16m", 0, 0.2448, 0.4187]], "relaxed_in": "r²SCAN", "starting_structure": "a calculated one from the Alexandria database"}, "values": {"sites": {"Ti1": {"Vzz_1e21_V_per_m2": -6.28, "asymmetry": 0.28, "isotope": "49Ti", "quadrupole_coupling_size_MHz": 37.5, "highest_NQR_line_MHz": 7.97}, "Ti2": {"Vzz_1e21_V_per_m2": -6.31, "asymmetry": 0.17, "isotope": "49Ti", "quadrupole_coupling_size_MHz": 37.7, "highest_NQR_line_MHz": 8.05}, "Au": {"Vzz_1e21_V_per_m2": 23.5, "asymmetry": 0.03, "Vzz_axis": "along a", "isotope": "197Au", "quadrupole_coupling_size_MHz": 311, "highest_NQR_line_MHz": 156}, "Zn1": {"Vzz_1e21_V_per_m2": 6.34, "asymmetry": 0.3, "isotope": "67Zn", "quadrupole_coupling_size_MHz": 18.7, "highest_NQR_line_MHz": 5.52}, "Zn2": {"Vzz_1e21_V_per_m2": 6.29, "asymmetry": 0.32, "isotope": "67Zn", "quadrupole_coupling_size_MHz": 18.6, "highest_NQR_line_MHz": 5.46}}}, "ground_state": {"method": "r²SCAN", "program": "dft", "energy_above_hull_meV_per_atom": 35, "magnetic_order": "antiferromagnetic", "kind_of_order_is_decided_in_this_method": false}, "notes_on_the_results": {"notes": ["By Löwdin's projections in the DFT code, Au's d orbitals hold 9.62 electrons, and dxy + dx²−y² − (dxz + dyz)/2 − dz² is −0.06, with z along the axis of Vzz. These counts move charge from anions to cations, so they compare only between sites with like neighbours, and to about 0.03 electron. A positive imbalance makes Vzz more positive, but uneven p orbitals, which aren't counted, often outweigh it.", "The gradient at Au is less sure than the known error says. Those of linear gold(I) were 11 to 38% too small, and those of square-planar gold(III) up to 1.9 mm/s off, most of all where the measured one is near zero.", "At Ti1, Ti2, Zn1 and Zn2, a coarser mesh of k-points may change the gradient by up to a quarter, or by 0.04 × 10²¹ V/m² where it is small.", "The remaining notes are on the crystal's structure and ground state.", "The magnetic order is undecided, since the lowest states are too close to rank with confidence."]}, "run_times": {"this_property": ["r²SCAN single point with electric field gradients (24 atoms, 540 k-points, spin-polarised): 2.8 min on 16 vCPUs (Intel Xeon).", "r²SCAN single point with electric field gradients on a coarser k-mesh as a check (24 atoms, 240 k-points, spin-polarised): 2.5 min on 16 vCPUs (Intel Xeon).", "r²SCAN single point (24 atoms, 240 k-points, spin-polarised): 3.9 min on 16 vCPUs (AMD EPYC).", "Together these used 2.5 vCPU-hours."]}}